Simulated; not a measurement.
{"formula": "Na2TlHoBr6", "space_group": "R3", "property": "refractive index and optical absorption", "method": {"name": "r²SCAN+rVV10 by independent particles, moved to HSE06's gap, without excitons, local fields, phonons or spin–orbit coupling", "program": "our DFT code", "known_error": "We have no test with 4f electrons held in the core, and in our tests on 54 other crystals with direct gaps over 1.2 eV, it missed the refractive index measured below the gap by 3% on average."}, "notes": ["If p, d or f levels of Tl form a band edge, spin–orbit coupling mixes them, which can brighten a weak or forbidden transition, though not one that parity forbids. The 4f electrons of Ho are held in the core, so every transition from or to them is missing, and the real crystal can absorb light below these onsets.", "The onsets share the error of HSE06's gap. In our tests on ten halides of Tl or Pb, HSE06 without spin–orbit coupling missed the measured gap by 0.3 eV on average, either way.", "In our tests on five halides of Tl or Pb, HSE06's gap with the coupling was 0.4 to 1.0 eV narrower than the measured one.", "Coordinates of k are in the reciprocal axes of the conventional cell.", "The remaining notes are on the crystal's structure and ground state.", "Ho is calculated as trivalent, with its 4f electrons held in the core, so their moment and levels are left out. Its PAW file is pslibrary's, regenerated with an added f projector that was set by agreement with VASP.", "The gap in r²SCAN+rVV10 is usually too narrow, but the 4f levels that are left out, above all Pr's and Tb's, can really lie inside a wide gap, and make the real one narrower still.", "With spin–orbit coupling a gap in r²SCAN+rVV10 is usually too narrow, so it needn't be nearer the real one than the gap without.", "The ground state's values with spin–orbit coupling are our DFT code's without it, plus the changes that VASP finds in r²SCAN, since our DFT code can't add it with our PAW files that hold 4f electrons in the core."], "caution": "Some of these results are doubtful; see the notes after them.", "values": {"refractive_index_at_long_wavelengths": 1.85, "electronic_permittivity": 3.43, "refractive_index_at_589_nm": 1.9, "refractive_index_at_589_nm_by_polarisation": {"across c": 1.91, "along c": 1.89}, "birefringence_at_long_wavelengths": 0.011, "birefringence_at_589_nm": 0.012, "abbe_number": 24, "onset_of_direct_absorption_at_1_per_μm_eV": 4.92, "onset_above_band_gap_eV": 0.03, "onset_of_direct_absorption_at_10_per_μm_eV": 4.98, "direct_absorption_at_589_nm_per_μm": 0, "efficiency_of_an_ideal_solar_cell_0.5_μm_thick_by_direct_absorption_percent": 0.0}, "structure": {"cell": {"a": 7.406, "c": 20.262}, "sites": [["Na", "3a", 0, 0, 0], ["Na", "3a", 0, 0, 0.4822], ["Tl", "3a", 0, 0, 0.1943], ["Ho", "3a", 0, 0, 0.6737], ["Br", "9b", 0.0053, 0.321, 0.7462], ["Br", "9b", 0.0179, 0.6114, 0.2529]], "relaxed_in": "r²SCAN+rVV10", "starting_structure": "a calculated one from the Alexandria database"}, "ground_state": {"method": "r²SCAN+rVV10", "program": "our DFT code", "energy_above_hull_meV_per_atom": 20, "magnetic_order_without_4f_moments": "none"}, "notes_on_the_results": {"notes": ["Every transition is moved up by 0.55 eV, which makes the least direct gap 4.92 eV, as in HSE06. The band gap in HSE06 is 4.89 eV, and without phonons nothing is absorbed between the two.", "The transition across r²SCAN+rVV10's least direct gap, at the zone-boundary point k = (0, 0, 1.5), is weak: its Kane energy 2|p|²/m is 0.45 eV, as a mean over polarisations (0.00 across c and 1.4 along c). The first transition at that point whose mean Kane energy is 1 eV or more lies 0.14 eV higher. But absorption is strong just above that gap, so the transition across the least direct gap doesn't describe the edge.", "Up to 12 eV, the mean ε₂, smoothed by 0.1 eV, has peaks of 3.0 at 5.1 eV, 5.8 at 6.3 eV, 3.5 at 8.3 eV and 4.3 at 9.9 eV.", "Spin–orbit coupling, which is left out, narrows the least direct gap by an estimated 0.33 eV, and may move the onsets by as much.", "The remaining notes are on the crystal's structure and ground state.", "The ground state's band edges weren't searched for again with spin–orbit coupling, so its gap with that may be too wide."]}, "run_times": {"this_property": ["Our DFT code, HSE06 single point with band energies (10 atoms, 16 k-points, bands at 4 k-points): 35 s on 16 vCPUs (AMD EPYC).", "Our DFT code, r²SCAN+rVV10 single point with independent-particle optics (10 atoms, 4×4×4 k-mesh, 103 bands, k·p interpolation between the k-points): 61 s on 4 vCPUs (Intel Xeon).", "Our DFT code, r²SCAN+rVV10 single point with independent-particle optics (10 atoms, 4×4×4 k-mesh, 1 k-point for the optics, 32 empty bands): 69 s on 4 vCPUs (Intel Xeon).", "Together these used 18 vCPU-minutes."]}}